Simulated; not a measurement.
{"formula": "RbF", "space_group": "Fm-3m", "property": "relaxed structure and ground state", "method": {"name": "revPBE", "program": "dft", "in_general": "The crystal is relaxed with density functional theory in a plane-wave PAW code, using revPBE, a GGA functional, with spin. DFT starts from a learned potential's guess (PET-MAD or PET-OMat) where that lies near the starting structure, and from the starting structure too where the guess goes far. A few collinear magnetic orders are tried wherever a moment survives, and the relaxation keeps the starting symmetry unless such an order lowers it. All this is at 0 K, for perfectly ordered crystals, without zero-point energy, spin–orbit coupling, a Hubbard U or long-range dispersion forces."}, "values": {"volume_Å3_per_atom": 25.55, "density_g_per_cm3": 3.39, "formation_energy_eV_per_atom": -2.562, "band_gap_eV": 5.5, "least_direct_gap_eV": 5.5, "magnetic_order": "none"}, "structure": {"cell": {"a": 5.891}, "sites": [["Rb", "4a", 0, 0, 0], ["F", "4b", 0.5, 0.5, 0.5]], "relaxed_in": "revPBE", "starting_structure": "a measured one from the Crystallography Open Database", "before_relaxation": {"space_group": "Fm-3m", "cell": {"a": 5.64}, "sites": [["Rb", "4a", 0, 0, 0], ["F", "4b", 0.5, 0.5, 0.5]]}}, "measured": ["Measured at an unlisted temperature: a = 5.640 Å (Wyckoff, Crystal Structures, volume 1, 1963; COD 9008708). The relaxed volume is 13.9% larger."], "notes_on_the_results": {"notes": ["Relaxed RbF: space group Fm-3m, 2 atoms in the primitive cell, 25.55 Å³ per atom, 3.39 g/cm³", "Neighbours: Rb has 6 F at 2.95 Å [RbF₆ octahedron]. F has 6 Rb at 2.95 Å.", "Formation energy: −2.562 eV per atom, from bcc Rb (space group Im-3m) and F₂ molecules.", "Magnetism: no moments survive from a start with parallel spins.", "Band gap (revPBE): 5.50 eV, direct, at Γ. The valence bands are as high at X, to within 0.01 eV."]}, "run_times": {"this_calculation": ["revPBE single point, 2 runs (2 atoms): 1 s (6×6×6 k-mesh, spin-polarised) and 1 s (9×9×9 k-mesh) on 4 vCPUs (Intel Xeon).", "revPBE relaxation (2 atoms, 6×6×6 k-mesh, 4 steps): 2 s on 4 vCPUs (Intel Xeon).", "revPBE single point with band energies, 2 runs (2 atoms, 6×6×6 k-mesh): 1 s (bands at 46 k-points) and 1 s (bands at 6 k-points) on 4 vCPUs (Intel Xeon).", "Together these used 24 vCPU-seconds."]}}